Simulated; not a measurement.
{"formula": "Li4IrO5", "space_group": "I4/m", "property": "refractive index and optical absorption", "method": {"name": "r²SCAN by independent particles, moved to HSE06's gap, without excitons, local fields, phonons or spin–orbit coupling", "program": "dft", "known_error": "We have no test on magnets, and in our tests on 54 other crystals with direct gaps over 1.2 eV, it missed the refractive index measured below the gap by 3% on average."}, "notes": ["Spin–orbit coupling, which is left out, may change the gap and this spectrum.", "The onsets share the error of HSE06's gap. In our one test on a magnet of a 4d or 5d metal HSE06's gap was about 2 eV wider than the measured one, and in 44 magnetic insulators of 3d metals it missed by 0.7 eV on average.", "The remaining notes are on the crystal's structure and ground state.", "A non-collinear magnetic order, of which none was calculated, may be lower.", "With spin–orbit coupling a gap in r²SCAN is usually too narrow, so it needn't be nearer the real one than the gap without.", "The magnetic orders were compared without spin–orbit coupling, which is strong on Ir, and can change which is lowest.", "r²SCAN can choose the wrong magnetic order, or give one to a crystal that really has none."], "caution": "Some of these results are doubtful; see the notes after them.", "values": {"refractive_index_at_long_wavelengths": 2.76, "electronic_permittivity": 7.63, "refractive_index_at_589_nm": 3.89, "refractive_index_at_589_nm_by_polarisation": {"across c": 3.95, "along c": 3.76}, "birefringence_at_long_wavelengths": 0.151, "birefringence_at_589_nm": 0.188, "abbe_number": null, "onset_of_direct_absorption_at_1_per_μm_eV": 1.89, "onset_above_band_gap_eV": 0.0, "onset_of_direct_absorption_at_10_per_μm_eV": 1.96, "direct_absorption_at_589_nm_per_μm": 32, "efficiency_of_an_ideal_solar_cell_0.5_μm_thick_by_direct_absorption_percent": 25.1}, "structure": {"cell": {"a": 6.617, "c": 3.938}, "sites": [["Li", "8h", 0.1874, 0.394, 0], ["Ir", "2a", 0, 0, 0], ["O", "2b", 0, 0, 0.5], ["O", "8h", 0.0885, 0.7242, 0]], "relaxed_in": "r²SCAN", "starting_structure": "a calculated one from the Open Quantum Materials Database"}, "ground_state": {"method": "r²SCAN", "program": "dft", "energy_above_hull_meV_per_atom": 54, "magnetic_order": "antiferromagnetic"}, "notes_on_the_results": {"notes": ["Every transition is moved up by 1.25 eV, which makes the least direct gap 1.89 eV, as in HSE06. That is also its band gap.", "The transition across r²SCAN's least direct gap is weak: its Kane energy 2|p|²/m is 0.06 eV, as a mean over polarisations (0.08 across c and 0.00 along c). Several states lie at each end, and the Kane energy is summed over those at one end. No transition at that point up to 3.0 eV higher has a mean Kane energy of 1 eV. But absorption is strong just above that gap, so the transition across the least direct gap doesn't describe the edge.", "Up to 9 eV, the mean ε₂, smoothed by 0.1 eV, has peaks of 8.1 at 2.1 eV, 12 at 2.5 eV, 9.5 at 3.5 eV and 5.5 at 7.9 eV.", "Light of 589 nm lies above the direct gap, so the index there is the real part of a complex one, which we haven't tested and which can change fast with the wavelength. The mean index doesn't rise from 656 nm to 486, where it is 3.88 and 2.93, so it has no Abbe number.", "Sunlight (AM1.5G) offers 17.2 mA/cm² above the band gap of 1.89 eV, of which a film 500 nm thick on a mirror, with no reflection at its front, absorbs 17.2. With only the radiative loss of a perfect absorber with that gap, a film's efficiency would be 25.1%. That is as uncertain as the absorption near the edge.", "The shift exceeds the gap that it corrects, so the strength of the absorption near the edge is uncertain. Where that absorption is strong, the index is uncertain too, even at long wavelengths. In a magnet one shift for all transitions is crude, and those within an ion's own shell, which colour many such crystals, are missing. Its magnetic order, with its orbitals, has less symmetry than the given structure, and so adds to any difference between polarisations. Domains, or warmth, would average that part out. If p, d or f levels of Ir form a band edge, spin–orbit coupling mixes them, which can brighten a weak or forbidden transition, though not one that parity forbids.", "The remaining notes are on the crystal's structure and ground state.", "The crystal lies 54 meV per atom above another structure of this formula, one built by analogy with a form of Li₄MoO₅, in space group P-1.", "In its magnetic order, a distortion shifts atoms by up to 0.01 Å, which is averaged out in the structure that is given.", "Without a U, the gap in r²SCAN of a compound with moments on an open d shell can be several times too narrow."]}, "run_times": {"this_property": ["HSE06 single point (40 atoms, 32 k-points, spin-polarised): 64 s on 16 vCPUs (AMD EPYC).", "r²SCAN single point with independent-particle optics (40 atoms, 160 k-points, 80-point k-mesh for the optics, 228 bands, k·p interpolation between the k-points, spin-polarised): 76 s on 16 vCPUs (Intel Xeon).", "r²SCAN single point with independent-particle optics (40 atoms, 160 k-points, 1 k-point for the optics, 68 empty bands, spin-polarised): 35 s on 16 vCPUs (Intel Xeon).", "Together these used 47 vCPU-minutes."]}}